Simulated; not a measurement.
{"formula": "K3Sm(PO4)2", "space_group": "P2_1/m", "property": "electric field gradients and quadrupole couplings", "method": {"name": "r²SCAN", "program": "our DFT code", "known_error": "In our tests on 74 crystals, 83 quadrupole couplings of various elements lay typically 10% from the measured ones, and within 25% four times in five, though small ones can be far off."}, "notes": ["The gradients are for atoms at rest. Vzz is the tensor's principal value of largest size. A coupling is the size of eQVzz/h, for the isotope's tabulated quadrupole moment Q (Stone, IAEA, INDC(NDS)-0833, 2021). A site's number counts its element's sites in the structure's order.", "Any hyperfine field from the 4f moments of Sm is left out.", "The remaining notes are on the crystal's structure and ground state.", "Sm is calculated as trivalent, with its 4f electrons held in the core, so their moment and levels are left out. Its PAW file is pslibrary's, regenerated with an added f projector that was set by agreement with VASP.", "Sm's empty 4f level may really lie below the conduction band, and narrow the gap.", "The gap in r²SCAN is usually too narrow, unless a real 4f level lies inside it."], "structure": {"cell": {"a": 7.409, "b": 5.638, "c": 9.476, "beta": 90.78}, "sites": [["K", "2e", 0.0069, 0.25, 0.1901], ["K", "2e", 0.2993, 0.25, 0.9176], ["K", "2e", 0.8639, 0.25, 0.5923], ["Sm", "2e", 0.5065, 0.25, 0.2914], ["P", "2e", 0.308, 0.25, 0.5738], ["P", "2e", 0.7333, 0.25, 0.9128], ["O", "2e", 0.2175, 0.25, 0.4254], ["O", "2e", 0.5132, 0.25, 0.5496], ["O", "2e", 0.6762, 0.25, 0.0692], ["O", "2e", 0.9381, 0.25, 0.8991], ["O", "4f", 0.2524, 0.0264, 0.6568], ["O", "4f", 0.3461, 0.5269, 0.1611]], "relaxed_in": "r²SCAN", "starting_structure": "a calculated one from the Materials Project"}, "values": {"sites": {"K1": {"Vzz_1e21_V_per_m2": -2.03, "asymmetry": 0.04, "Vzz_axis": "at 13° to its shortest bond (to O)", "isotope": "39K", "quadrupole_coupling_size_MHz": 2.95, "highest_NQR_line_MHz": 1.48}, "K2": {"Vzz_1e21_V_per_m2": 1.96, "asymmetry": 0.36, "Vzz_axis": "at 38° to its shortest bond (to O)", "isotope": "39K", "quadrupole_coupling_size_MHz": 2.86, "highest_NQR_line_MHz": 1.46}, "K3": {"Vzz_1e21_V_per_m2": -1.07, "asymmetry": 0.09, "Vzz_axis": "at 17° to its shortest bond (to O)", "isotope": "39K", "quadrupole_coupling_size_MHz": 1.56, "highest_NQR_line_MHz": 0.783}, "Sm": {"Vzz_1e21_V_per_m2": null}, "P1": {"Vzz_1e21_V_per_m2": 0.39, "asymmetry": 0.73}, "P2": {"Vzz_1e21_V_per_m2": -1.84, "asymmetry": 0.35}, "O1": {"Vzz_1e21_V_per_m2": 7.25, "asymmetry": 0.29, "isotope": "17O", "quadrupole_coupling_size_MHz": 4.49, "highest_NQR_line_MHz": 1.32}, "O2": {"Vzz_1e21_V_per_m2": 7.3, "asymmetry": 0.15, "isotope": "17O", "quadrupole_coupling_size_MHz": 4.52, "highest_NQR_line_MHz": 1.35}, "O3": {"Vzz_1e21_V_per_m2": 9.1, "asymmetry": 0.05, "isotope": "17O", "quadrupole_coupling_size_MHz": 5.63, "highest_NQR_line_MHz": 1.69}, "O4": {"Vzz_1e21_V_per_m2": 7.7, "asymmetry": 0.01, "isotope": "17O", "quadrupole_coupling_size_MHz": 4.77, "highest_NQR_line_MHz": 1.43}, "O5": {"Vzz_1e21_V_per_m2": 7.9, "asymmetry": 0.29, "isotope": "17O", "quadrupole_coupling_size_MHz": 4.89, "highest_NQR_line_MHz": 1.44}, "O6": {"Vzz_1e21_V_per_m2": 8.58, "asymmetry": 0.12, "isotope": "17O", "quadrupole_coupling_size_MHz": 5.31, "highest_NQR_line_MHz": 1.59}}}, "ground_state": {"method": "r²SCAN", "program": "our DFT code", "energy_above_hull_meV_per_atom": 0, "magnetic_order_without_4f_moments": "none"}, "notes_on_the_results": {"notes": ["In 10²¹ V/m², Vzz comes out as −13.0 (asymmetry 0.18) at Sm. That isn't given as a value, since the 4f electrons are frozen as a round shell, which leaves out their own gradient."]}, "run_times": {"this_property": ["Our DFT code, r²SCAN single point with electric field gradients (28 atoms, 96 k-points): 11 s on 16 vCPUs (AMD EPYC)."]}}